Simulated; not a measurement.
{"fragment": "SiH3N(CH3)2", "formula": "SiC2H9N", "covered_by": "Cl*, 8 in the cell, or 6.9 a nm²", "face": "NiSi(111)", "about": "Part of a network of reactions for the thermal atomic layer deposition of NiSi on itself. The slab was cut from the crystal at rev-vdW-DF2's lattice (a = 5.156, b = 3.364, c = 5.600 Å), and is 8.2 Å thick, with its lowest 57% of atoms held and Ni and Si outermost. In rev-vdW-DF2 it had the lowest surface energy, by only 1 to 3%, of 39 endings of 9 low-index faces that aren't polar, each in its smallest cell, at chemical potentials midway between those of the film's equilibria with its two neighbouring solids. In rev-vdW-DF2's tests of this slab with Cl, CO and an adatom, a finer k-mesh than the energies' moved an energy of adsorption by up to 0.01 eV (0.8%), a wider cell (where the site was the same) by 0.009 eV (0.7%), and more held layers by 0.03 eV (2.3%), where the percentages are of those energies' mean size.", "method": "Plane-wave PAW DFT in our DFT code. rev-vdW-DF2 made the structures and vibrations, from starts that learned potentials proposed, and r²SCAN+rVV10, optB88-vdW and RPBE are single points on those structures. optB88-vdW is close kin to rev-vdW-DF2, so their agreement shows little. RPBE has no dispersion, so it binds large fragments too weakly, to the slab and to each other. A star marks what is adsorbed. Energies are electronic, with no zero-point energy unless they say so. PET-MAD ran with D3 dispersion. The slab is Ni42Si48, with its lowest 51 atoms held, in a cell of 1.16 nm² by 27.5 Å, with a dipole correction. Its k-mesh is 2×2 shifted for structures and 3×3 shifted for energies, which are extrapolated from a Gaussian smearing of 0.2 eV. Each energy had a search for lower electronic states. rev-vdW-DF2's also tested for a magnet, and the other methods have spin only where it found one. In a bond or a structure the slab's atoms are marked (s) and the layer's (l), and z is from the slab's highest atom under the layer alone. Atoms count as bonded within 1.22 times the sum of their covalent radii plus 0.1 Å, and hollows of different stacking aren't told apart. Wavenumbers are with the slab held still, so by the reduced mass the stretch of a bond to one of its atoms is too low, by up to about half where that atom is much the lighter. The layer is held still too, so the stretch of a heavy atom's bond to one of its light atoms can be several times too low. The layer's copies are spectators, and whatever the equation names is added to them. Every structure has that same count, which stay whole on the slab but are arranged anew, and its energy is taken against the layer alone, as its own search arranged it, which needn't be the lowest way. What is added can squeeze the spectators into the rest of a small cell, which can cost more than on a wide face at this coverage. Only a metal atom that is added, bare or in a complex, may bond to spectators, and not if one of its ligands is their like. Any other bond to one counts as another species, and so as another step. Whether such a layer would form, or last at a process's temperature, isn't tested here.", "the_layer_alone_in_rev-vdW-DF2": {"copies_by_their_bonds": {"Cl to 1 Si": 6, "Cl to 1 Ni and 1 Si": 2}}, "known_errors": ["Against 9 binding energies of H, O and small molecules on Ru, Rh and Ir, derived from measurements, the mean absolute error was 0.33 eV (29% of the mean size) in rev-vdW-DF2, 0.49 (43%) in r²SCAN+rVV10, 0.33 (29%) in optB88-vdW and 0.29 (25%) in RPBE. In rev-vdW-DF2, all of them were too strong. RPBE's error is mostly that of NH₃ and two alkanes, which it binds too weakly or not at all. In rev-vdW-DF2, 7 differences between them of over 0.2 eV (0.61 on average) were 25% off, and 100% had the right sign. So rev-vdW-DF2 missed our pass mark (0.2 eV and 25%, with differences under 50% off and 85% right in sign). Trends between faces are barely tested. No measured case had a halogen, a precursor or a large ligand, or was on Mo or a compound.", "That check is of clean faces. Among spectators only two values were checked, water's binding among O on Ru and CO's barrier to burning among O on Rh (with 0.44 of a layer, against the measured 0.5), and the mean absolute error was 0.18 eV (20% of the mean size) in rev-vdW-DF2, 0.33 (37%) in r²SCAN+rVV10, 0.18 (21%) in optB88-vdW and 0.27 (30%) in RPBE. These are too few for a pass.", "A lower arrangement may exist. A fragment that is no step's reactant has seldom had such a start.", "Of 161 random states and tops on covered faces, a search twice as long from another seed found one lower by over 0.1 eV for 29 (18%), by 1.12 eV at most, and only a higher one for 25. It found one for 1 of the 2 that had none.", "In 14 random cases with no spin in the narrower cells, VASP's r²SCAN+rVV10 gave the saddles' heights over their two ends within 0.008 eV of this program's on average (1.0% of their mean size), and 0.04 eV at worst."], "search": "The learned potential PET-MAD relaxed 56 starts, and then 96 changes to the lowest. The starts brought the free molecule down onto the layer or into a hole in it, or took its poses from the clean face, so a lower form may lie behind a barrier. Some were set aside, as it bonded to a spectator (3 starts); a spectator rose out of contact with the slab (1 start). Another learned potential relaxed the lowest again. DFT relaxed 5 of the proposed structures.", "reaction": "SiH3N(CH3)2(g) → SiH3N(CH3)2*", "its_energy_eV": {"covered": {"rev-vdW-DF2": -0.74, "r²SCAN+rVV10": -0.82, "optB88-vdW": -0.81, "RPBE": 0.35, "range": "1.17 eV, 172% of their mean size (0.08 eV without RPBE)", "signs": "differ, but only by RPBE's"}, "clean": {"rev-vdW-DF2": -1.21, "r²SCAN+rVV10": -1.4, "optB88-vdW": -1.24, "RPBE": -0.09}}, "rise_from_the_clean_face_eV": {"rev-vdW-DF2": 0.48, "r²SCAN+rVV10": 0.58, "optB88-vdW": 0.43, "RPBE": 0.43, "range": "0.15 eV, 31% of their mean size (0.15 eV without RPBE)", "signs": "agree"}, "entrance": "PET-MAD pressed the molecule through the layer onto the slab and lifted it off in several ways, and DFT relaxed only the highest point of the lowest one or two, with the height of its centre held and springs that keep its bonds from stretching far, which can raise it. A point whose layer then moved by over 0.8 Å is passed over, so the easiest way in may be lower. It lay 3.4 Å from the slab, and at -0.42 eV against the free molecule in rev-vdW-DF2. So no clear barrier over the gas was seen, but the potential may hide one further in. The layer moved by up to 0.6 Å in that relaxation, so a point further in may lie higher.", "in_rev-vdW-DF2": {"bonded": "H to 1 Ni", "bonded_on_the_clean_face": "N to 1 Si", "bonds_to_the_slab_Å": {"H12–Ni(s)": [1.64]}, "own_bonds_Å": {"C1–N5": 1.46, "N5–C6": 1.45, "N5–Si10": 1.71, "Si10–H11": 1.48, "Si10–H12": 1.59, "Si10–H13": 1.48}, "bader_charge_e": 0.22, "bader_charges_e": {"C1": 0.35, "N5": -1.44, "C6": 0.35, "Si10": 2.71}, "work_function_eV": {"the_layer_alone": 5.57, "with_it": 4.73}, "wavenumbers_cm-1": "29 44 78 91 123 154 219 241 291 298 366 422 660 686 792 816 853 989 1053 1079 1089 1127 1169 1278 1399 1422 1423 1433 1447 1470 1713 2200 2240 2897 2903 2940 2949 3013 3024", "to_the_nearest_spectators_Å": ["H11–Cl(l) 2.62", "H12–Cl(l) 2.77", "H13–Cl(l) 2.99"], "structure_Å": "C1 0.00 0.00 4.62; H2 0.25 -0.86 3.99; H3 0.30 -0.23 5.66; H4 -1.10 0.13 4.60; N5 0.69 1.20 4.15; C6 0.41 2.38 4.94; H7 -0.66 2.67 4.88; H8 0.65 2.19 6.00; H9 1.01 3.23 4.59; Si10 1.48 1.22 2.64; H11 2.08 -0.11 2.42; H12 0.41 1.33 1.46; H13 2.38 2.40 2.54; Ni(s) 0.58 1.41 -0.17; Cl(l) 3.20 -2.41 1.82; Cl(l) -2.23 0.62 1.92; Cl(l) 4.96 3.78 1.97"}, "doubts": ["Some of these results are doubtful; see the notes after them."], "notes_on_the_results": {"doubts": ["In rev-vdW-DF2 1 of 5 starts of SiH3N(CH3)2* on the clean face didn't stay as they were. The lowest of those became SiH2N(CH3)2* + H*, 0.48 eV below the given state, which may be short-lived.", "On PET-MAD 13 of 112 starts of SiH3N(CH3)2* on the clean face broke up, so it may split as it lands. Its state is only the lowest that stayed whole."]}, "run_times": ["a search for a fragment's layers with the learned potential PET-MAD (106 atoms): 2,197 s on 16 vCPUs (AMD EPYC).", "anneals by molecular dynamics, and relaxations with a learned potential, and not DFT (98 atoms): 112 s on one shared H100.", "relaxations with a learned potential, and not DFT, 2 runs (98 to 111 atoms): 1 s each on one shared H100.", "rev-vdW-DF2 relaxation of a slab in our DFT code, 9 runs (98 to 111 atoms): 70 to 483 s each on 16 vCPUs (AMD EPYC, Intel Xeon).", "rev-vdW-DF2 single point on a slab in our DFT code, with a search for lower electronic states, 5 runs (98 to 111 atoms): 77 to 904 s each on 16 vCPUs (AMD EPYC, Intel Xeon).", "a search for a fragment's poses with the learned potential PET-MAD (103 atoms): 1,214 s on 16 vCPUs (AMD EPYC).", "a search for a fragment's poses among spectators with the learned potential PET-MAD (111 atoms): 1,689 s on 16 vCPUs (Intel Xeon).", "r²SCAN+rVV10 single point on a slab in our DFT code, with a search for lower electronic states, 3 runs (98 to 111 atoms): 129 to 277 s each on 16 vCPUs (AMD EPYC).", "optB88-vdW single point on a slab in our DFT code, with a search for lower electronic states, 3 runs (98 to 111 atoms): 81 to 222 s each on 16 vCPUs (AMD EPYC, Intel Xeon).", "RPBE single point on a slab in our DFT code, with a search for lower electronic states, 3 runs (98 to 111 atoms): 53 to 84 s each on 16 vCPUs (AMD EPYC, Intel Xeon).", "rev-vdW-DF2 force constants of an adsorbate by finite differences in our DFT code, 3 runs (111 atoms): 445 to 1,074 s each on 16 vCPUs (AMD EPYC, Intel Xeon).", "rev-vdW-DF2 relaxation with a molecule's height held in our DFT code, with the learned potential PET-MAD choosing the steps, 2 runs (111 atoms): 119 to 302 s each on 16 vCPUs (AMD EPYC)."]}